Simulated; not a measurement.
{"formula": "Cu3(CO3)2(OH)2", "space_group": "P2_1/c", "property": "lattice thermal conductivity", "of": {"temperature_K": 600}, "method": {"name": "the phonons' Boltzmann equation with three-phonon, four-phonon and isotope scattering but none by spins, and wave-like tunnelling between branches, on forces from r²SCAN", "program": "The DFT code, phono3py 4.13 and FourPhonon 1.3, with our own scripts for the force constants", "known_error": "In our tests near 300 K, some in PBEsol, crystals that were too anharmonic for this method or had imaginary modes came out at 0.3 to 4 times the measured value."}, "notes": ["An element's sites are numbered in the order in which the structure lists them.", "Wavevectors q are in the reciprocal axes of the conventional cell.", "The remaining notes are on the crystal's structure and ground state.", "r²SCAN can choose the wrong magnetic order, or give one to a crystal that really has none."], "caution": "Some of these results are doubtful; see the notes after them.", "structure": {"cell": {"a": 4.998, "b": 5.87, "c": 10.381, "beta": 92.6}, "sites": [["Cu", "2a", 0, 0, 0], ["Cu", "4e", 0.2528, -0.0003, 0.5838], ["H", "4e", 0.1786, 0.7003, 0.8718], ["C", "4e", 0.3315, 0.1946, 0.8185], ["O", "4e", 0.07, 0.6878, 0.9471], ["O", "4e", 0.1071, 0.0917, 0.8317], ["O", "4e", 0.433, 0.1996, 0.7077], ["O", "4e", 0.4505, 0.2103, 0.4168]], "relaxed_in": "r²SCAN", "starting_structure": "a measured one from the Crystallography Open Database"}, "values": {"conductivity_W_per_m_K": null}, "ground_state": {"method": "r²SCAN", "program": "dft", "energy_above_hull_meV_per_atom": 0, "magnetic_order": "ferrimagnetic", "kind_of_order_is_decided_in_this_method": false}, "notes_on_the_results": {"notes": ["The conductivity isn't settled, since the calculation gives its phonons a mean width of 10.0% of their frequencies, which is too wide for the method, whose limit is 8%. That width may be the method's error, since the crystal has stiff bonds, with phonons up to 3611 cm⁻¹, and where such bonds swing, as in a molecular ion, this method can overstate four-phonon scattering. Without four-phonon scattering, whose calculated rates are unsure once they are so high, the mean width would be 3.2%. The fitted force constants give no imaginary phonon.", "The solution itself came to 1.71 W/(m K), as a mean over directions. That and the figures below may be far off, and count as no values. In our tests, crystals that were too anharmonic mostly came out at 0.4 to 0.9 times their measured conductivities, but CuI at 4 times. The force constants were fitted to the forces in 70 randomly displaced supercells, with Born charges found by perturbation theory with PBEsol+U, on the crystal as relaxed in that, with a U of 7 eV on Cu.", "By direction, the solution came to 1.76 W/(m K) along a, 1.42 along b and 1.95 along c, and its principal values are 1.42, 1.62 and 2.07. The lowest lies along b.", "The forces are those of the ferrimagnetic state that was calculated, at 0 K. Its spins then have less symmetry than the crystal, so the fit averages the force constants over their domains, and misses the harmonic forces by 0.5%. Heat that the spins carry is left out, and so is their scattering of phonons. That scattering would lower the lattice's part, above all where the spins are disordered. In our test at 300 K, MnF₂, MnO and MnTe, and NiO and Fe₂O₃ with a U, came out at 0.7 to 1.4 times their measured conductivities, but Cr₂O₃ at 3.4 times.", "The heat capacity is 3.27 MJ/(m³ K). In displacements as large as classical thermal motion's, the cubic forces are 20% of the harmonic ones. The strongest bonds set that figure, which says little of a loosely held atom. Over all the modes, most of which carry little heat, the phonons' widths are on average 10.0% of their frequencies, and would be 3.2% without four-phonon scattering. Four-phonon collisions make 47% of the scattering of those that carry the heat.", "Half of the heat is carried by phonons below 48 cm⁻¹, and nine tenths below 141, in a spectrum that reaches 3611 and whose widest gap runs from 1555 to 3592. Half is carried by free paths of over 8.5 nm, in modes that hold 0.63% of the heat capacity. Half is carried by phonons that are faster than 2.3 km/s, and half by those that live longer than 3.3 ps. These medians follow whichever modes still carry the heat, so more scattering can raise them.", "By frequency, in steps of 50 cm⁻¹ from zero, the shares of the heat are 53, 32, 6, 3, 1 and 1%, with 5% above 300. By branch, counted from the lowest at each wavevector, the first 6 carry 26, 27, 17, 5, 8 and 1%, and the other 84 together 16%.", "These are the 8 modes with the largest shares of the heat on this mesh of 189 wavevectors, each with its number of equivalent wavevectors, its frequency, speed and lifetime, and their joint share: branch 3 at q = (1/9, 0, 0), ×2, 37 cm⁻¹, 5.3 km/s, 11 ps, 6.5%; branch 2 at q = (1/9, 0, 0), ×2, 18 cm⁻¹, 3.2 km/s, 26 ps, 5.5%; branch 1 at q = (0, 0, 1/3), ×2, 28 cm⁻¹, 3.0 km/s, 8.8 ps, 2.8%; branch 1 at q = (0, 1/7, 0), ×2, 17 cm⁻¹, 2.2 km/s, 25 ps, 2.8%; branch 3 at q = (0, 1/7, 0), ×2, 37 cm⁻¹, 4.3 km/s, 6.0 ps, 2.7%; branch 1 at q = (1/9, 0, 0), ×2, 16 cm⁻¹, 2.1 km/s, 28 ps, 2.6%; branch 1 at q = (1/9, 1/7, 0), ×4, 25 cm⁻¹, 2.3 km/s, 12 ps, 2.6%; branch 2 at q = (0, 1/7, 0), ×2, 25 cm⁻¹, 3.1 km/s, 11 ps, 2.4%. The modes nearest Γ also stand for the longer waves that the mesh misses, so their shares, and those of the lowest frequencies, depend on the mesh. The four-phonon rates are sampled at random, so the lifetime and share of a mode that is scattered mostly that way can be far off.", "It would be 66% higher without four-phonon scattering, the same with one isotope of each element, and the same by relaxation times, which treat every collision as resisting the flow. Tunnelling between modes gives 41% of it, or 0.69 W/(m K), which is left out of the shares of the heat above. Our own correction for the longest sound waves, which phono3py's mesh samples poorly, gives 10% of the conductivity. In grains of 100 nm, whose walls scatter every phonon, it is 1.55 W/(m K), or 91% as much. That includes 0.69 W/(m K) of tunnelling, which was calculated again with the walls' scattering added to the modes' widths. Of the heat in those grains, tunnelling aside, half is carried below 52 cm⁻¹ and nine tenths below 169, and the lowest three branches carry 66%. With tunnelling, the conductivity within such a grain is 1.55 W/(m K) along a, 1.29 along b and 1.82 along c. Tunnelling isn't calculated again for the mean values without four-phonon scattering and with one isotope of each element, but is held at 0.69 W/(m K).", "By the fitted force constants, the lowest optical mode at Γ is 61 cm⁻¹, moving the atoms mostly along a, with 62% of its kinetic energy on Cu (39% on Cu2 and 22% on Cu1) and 34% on O (16% on O4 and 11% on O1); and the lowest mode of the waves that double the cell, at q = (0, 0, 1/2), is 40 cm⁻¹, moving the atoms mostly along a, with 57% of its kinetic energy on Cu (38% on Cu2 and 19% on Cu1) and 36% on O (11% on O4). A mode can be low because its atoms are heavy, so these shares needn't show which atom is held most loosely.", "At 600 K its phonons are strongly damped. Heat then also shifts their frequencies, which is left out, and can change the value by a third or more. The widths and the four-phonon share may be too high, and the conductivity too low, since the crystal has stiff bonds, with phonons up to 3611 cm⁻¹, and where such bonds swing, as in a molecular ion, this method can overstate four-phonon scattering. Hydrogen's zero-point motion is large, and its effect on the force constants is left out. In our test, r²SCAN gave LiH 1.5 times its measured conductivity, and NaH 3 times a pressed pellet's.", "A separate calculation of its harmonic spectrum, by frozen waves, found no imaginary mode at its own wavevectors.", "The remaining notes are on the crystal's structure and ground state.", "The magnetic order is undecided, since the lowest states are too close to rank with confidence.", "The gap depends on the order: in r²SCAN and on the same k-points, another state, with opposed spins and no net moment, has a gap that is 0.10 eV wider.", "In its magnetic order, a distortion shifts atoms by up to 0.01 Å, which is averaged out in the structure that is given.", "Without a U, the gap in r²SCAN of a compound with moments on an open d shell can be several times too narrow."]}, "run_times": {"this_property": ["Drawing of randomly displaced supercells: 3 s on 4 vCPUs (AMD EPYC).", "r²SCAN single point, 74 runs (spin-polarised): from 22 s (90 atoms, 12 k-points) to 2.0 min (150 atoms, 12 k-points) on 16 vCPUs, summing to 64 min.", "PBEsol+U single point, 2 runs (30 atoms, 36 k-points, spin-polarised): 26 to 28 s each on 4 vCPUs (AMD EPYC).", "PBEsol+U single point (30 atoms, 140 k-points, spin-polarised): 39 s on 16 vCPUs (AMD EPYC).", "PBEsol+U search for the lowest filling of the orbitals (30 atoms, 8 k-points, spin-polarised, light settings): 23 s on 4 vCPUs (AMD EPYC).", "PBEsol+U relaxation (30 atoms, 36 k-points, spin-polarised, 8 steps): 30 s on 16 vCPUs (AMD EPYC).", "PBEsol+U single point with band energies, 3 runs (30 atoms, 140 k-points, spin-polarised): from 33 s (bands at 10 k-points) to 44 s (bands at 75 k-points) on 16 vCPUs (AMD EPYC), summing to 1.9 min.", "PBEsol+U DFPT permittivity and Born charges with their ground state (30 atoms, 48 k-points, further k-points of its own for the field's response, spin-polarised): 68 s on 16 vCPUs (AMD EPYC).", "phono3py and FourPhonon, phonon Boltzmann transport with three-phonon scattering and randomly sampled four-phonon processes, after a fit of force constants to given forces (30 atoms, 189 three-phonon q-points): 12 min on 16 vCPUs (AMD EPYC).", "Together these used 21 vCPU-hours."]}}